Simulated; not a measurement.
{"formula": "AgSbO3", "space_group": "R-3", "property": "electronic permittivity and Born charges", "method": {"name": "HSE06 perturbation theory, with the ions held, on the structure from r²SCAN", "program": "dft", "known_error": "In our tests of HSE06 on 19 crystals without moments, the electronic permittivity was typically 2% from the measured one, and at worst 35% too low."}, "notes": ["The indices and the reflectance, at normal incidence, hold well below the gap and above the vibrations, and the polarisability is by Clausius and Mossotti's relation. A single permittivity is a mean over directions, and the single index and the reflectance follow from the mean electronic permittivity. The principal indices are listed lowest first, and the birefringence is their spread.", "Tensors have x along a and y in the plane of a and b, and a Born tensor is that of the atom at its site's listed position, with a row for each direction of the field.", "The structure's stability wasn't tested in HSE06.", "The values leave out spin–orbit coupling.", "The remaining notes are on the crystal's structure and ground state.", "A real form can lie above another if it is made at high pressure or temperature. DFT can also misrank two forms, as r²SCAN puts rutile above anatase, and hcp Co above bcc.", "r²SCAN puts Cu's and Ag's filled d levels too high, so such a compound's gap is typically 0.8 to 1.5 eV too narrow, and can close."], "caution": "Some of these results are doubtful; see the notes after them.", "values": {"electronic_permittivity": 3.93, "refractive_index": 1.98, "principal_refractive_indices": [1.946, 2.0, 2.0], "birefringence": 0.054, "reflectance_below_the_gap": 0.108, "electronic_polarisability_Å3_per_formula_unit": 8.14, "electronic_permittivity_tensor": [[4.0, 0, 0], [0, 4.0, 0], [0, 0, 3.79]], "born_charges_e": [{"site": "Ag", "mean": 1.45, "tensor": [[1.33, 0.03, 0], [-0.03, 1.33, 0], [0, 0, 1.68]]}, {"site": "Sb", "mean": 4.48, "tensor": [[4.99, -0.05, 0], [0.05, 4.99, 0], [0, 0, 3.47]]}, {"site": "O", "mean": -1.98, "tensor": [[-2.35, -0.42, 0.27], [-0.43, -1.87, -0.25], [0.29, -0.26, -1.72]]}]}, "structure": {"cell": {"a": 5.341, "c": 16.773}, "sites": [["Ag", "6c", 0, 0, 0.1392], ["Sb", "6c", 0, 0, 0.3371], ["O", "18f", 0.0068, 0.3883, 0.9333]], "relaxed_in": "r²SCAN", "starting_structure": "a calculated one from the Materials Project"}, "ground_state": {"method": "r²SCAN", "program": "dft", "energy_above_hull_meV_per_atom": 19, "magnetic_order": "none"}, "notes_on_the_results": {"notes": ["Where the gap without exact exchange is narrow or closed, as it is here, HSE06's electronic permittivity can be far off.", "The remaining notes are on the crystal's structure and ground state.", "The crystal lies 19 meV per atom above another structure of this formula, a measured one (COD 4336321) in space group Fd-3m."]}, "run_times": {"this_property": ["HSE06 single point (10 atoms, 4×4×4 k-mesh): 12 s on 16 vCPUs (AMD EPYC).", "HSE06 DFPT permittivity and Born charges with their ground state (10 atoms, 4×4×4 k-mesh, further k-points of its own for the field's response): 61 s on 16 vCPUs (AMD EPYC).", "Together these used 19 vCPU-minutes."]}}